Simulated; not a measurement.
{"formula": "La4RhTe2Se", "space_group": "P2/m", "property": "electric field gradients and quadrupole couplings", "method": {"name": "r²SCAN+rVV10", "program": "dft", "known_error": "In our tests on 74 crystals, 83 quadrupole couplings of various elements lay typically 10% from the measured ones, and within 25% four times in five, though small ones can be far off."}, "notes": ["The gradients are for atoms at rest. Vzz is the tensor's principal value of largest size. A coupling is the size of eQVzz/h, for the isotope's tabulated quadrupole moment Q (Stone, IAEA, INDC(NDS)-0833, 2021). A site's number counts its element's sites in the structure's order.", "Spin–orbit coupling is left out, which can move the gradients at and beside Te. In our tests it moved some heavy elements' by next to nothing, and Bi's in Bi₂Se₃ by over half."], "caution": "Some of these results are doubtful; see the notes after them.", "values": {"sites": {"La1": {"Vzz_1e21_V_per_m2": -3.1, "asymmetry": 0.28, "Vzz_axis": "along its bonds to Rh and Te", "isotope": "139La", "quadrupole_coupling_size_MHz": 15.4, "highest_NQR_line_MHz": 3.28}, "La2": {"Vzz_1e21_V_per_m2": -2.9, "asymmetry": 0.27, "Vzz_axis": "towards a neighbouring Se", "isotope": "139La", "quadrupole_coupling_size_MHz": 14.4, "highest_NQR_line_MHz": 3.07}, "Rh": {"Vzz_1e21_V_per_m2": -17.3, "asymmetry": 0.23}, "Te1": {"Vzz_1e21_V_per_m2": -2.13, "asymmetry": 0.35}, "Te2": {"Vzz_1e21_V_per_m2": 4.5, "asymmetry": 0.64}, "Se": {"Vzz_1e21_V_per_m2": 1.29, "asymmetry": 0.15}}}, "structure": {"cell": {"a": 7.735, "b": 4.297, "c": 7.877, "beta": 109.63}, "sites": [["La", "2m", 0.256, 0, 0.769], ["La", "2n", 0.2162, 0.5, 0.2071], ["Rh", "1a", 0, 0, 0], ["Te", "1f", 0, 0.5, 0.5], ["Te", "1g", 0.5, 0, 0.5], ["Se", "1e", 0.5, 0.5, 0]], "relaxed_in": "r²SCAN+rVV10", "starting_structure": "a calculated one from the Alexandria database"}, "ground_state": {"method": "r²SCAN+rVV10", "program": "dft", "energy_above_hull_meV_per_atom": 33, "magnetic_order": "none"}, "notes_on_the_results": {"notes": ["At Rh, Te1, Te2 and Se, a coarser mesh of k-points may change the gradient by up to a quarter, or by 0.04 × 10²¹ V/m² where it is small."]}, "run_times": {"this_property": ["r²SCAN+rVV10 single point with electric field gradients, 2 runs (8 atoms): 23 s (1,620 k-points) and 25 s (784 k-points) on 16 vCPUs (AMD EPYC)."]}}